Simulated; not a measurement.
{"formula": "K3ErV2O8", "space_group": "P-3m1", "property": "Seebeck coefficient against doping and temperature", "of": {"carriers": "electrons"}, "method": {"name": "Boltzmann equation at a constant relaxation time, on HSE06's bands without spin–orbit coupling, as our own script fitted them to its levels and r²SCAN's", "program": "Our DFT code and BoltzTraP2 26.3.1", "known_error": "In our only tests with gaps over 1 eV in r²SCAN, on three oxides and TiCoSb, whose gaps reach 2.2 eV, it fell short of all 14 measured coefficients, typically by a third. Those tests were with spin–orbit coupling."}, "notes": ["BoltzTraP2 interpolated the bands from 123 k-points that symmetry leaves distinct, and misses further points near the edges by about 2 meV.", "Each mass is that of one parabolic band with as many electrons and the same conductivity or Seebeck coefficient.", "The values without an axis are for grains of all orientations side by side.", "While one sign of carrier conducts, the coefficient depends on how the relaxation time changes with energy, and not on its length. The second set of values has scattering in proportion to the density of states, which in doped crystals missed measurements by more, nearly always falling short, and sometimes had the wrong sign.", "Doping only moves the Fermi level in the static crystal's bands, which is crude at 10²¹ per cm³. Phonon drag and polarons are left out, and whether the crystal can be so doped or so heated isn't calculated.", "The remaining notes are on the crystal's structure and ground state.", "Er is calculated as trivalent, with its 4f electrons held in the core, so their moment and levels are left out. Its PAW file is pslibrary's, regenerated with an added f projector that was set by agreement with VASP.", "The gap in r²SCAN is usually too narrow, but the 4f levels that are left out, above all Pr's and Tb's, can really lie inside a wide gap, and make the real one narrower still."], "caution": "Some of these results are doubtful; see the notes after them.", "values": {"net_doping_per_cm3": [1e+18, 1e+19, 1e+20, 1e+21], "seebeck_coefficient_microvolt_per_K": {"300 K": [-613, -415, -225, -79], "600 K": [-711, -513, -317, -141], "900 K": [-764, -566, -368, -180]}, "seebeck_coefficient_with_scattering_by_density_of_states_microvolt_per_K": {"300 K": [-549, -352, -165, -31], "600 K": [-642, -444, -249, -78], "900 K": [-699, -501, -304, -120]}, "seebeck_coefficient_by_axis_microvolt_per_K": {"a": {"300 K": [-617, -419, -230, -85], "600 K": [-717, -519, -324, -146], "900 K": [-769, -570, -373, -184]}, "c": {"300 K": [-592, -394, -201, -36], "600 K": [-670, -472, -275, -96], "900 K": [-724, -526, -329, -144]}}, "conductivity_over_relaxation_time_1e18_per_ohm_m_s": {"300 K": [0.017, 0.17, 1.7, 13], "600 K": [0.014, 0.14, 1.3, 11], "900 K": [0.011, 0.11, 1.1, 9.5]}, "conductivity_over_relaxation_time_by_axis_1e18_per_ohm_m_s": {"a": {"300 K": [0.021, 0.21, 2.1, 18], "600 K": [0.018, 0.18, 1.8, 15], "900 K": [0.015, 0.14, 1.4, 13]}, "c": {"300 K": [0.0088, 0.088, 0.83, 4.5], "600 K": [0.0055, 0.054, 0.52, 3.4], "900 K": [0.0035, 0.035, 0.34, 2.6]}}, "fermi_level_above_the_conduction_band_bottom_eV": {"300 K": [-0.12, -0.06, 0.01, 0.12], "600 K": [-0.3, -0.18, -0.06, 0.09], "900 K": [-0.51, -0.33, -0.15, 0.05]}, "conductivity_mass_in_electron_masses": {"300 K": [1.6, 1.6, 1.7, 2.1], "600 K": [2.1, 2.1, 2.1, 2.5], "900 K": [2.6, 2.6, 2.6, 3.0]}, "seebeck_mass_in_electron_masses": {"300 K": [2.5, 2.5, 2.6, 2.8], "600 K": [2.7, 2.7, 2.7, 2.8], "900 K": [2.7, 2.7, 2.7, 2.7]}, "highest_power_factor_over_relaxation_time_1e10_W_per_m_K2_s": {"300 K": 10, "600 K": 23, "900 K": 31}, "doping_at_that_power_factor_per_cm3": {"300 K": 3e+20, "600 K": 8e+20, "900 K": 1e+21}, "seebeck_coefficient_at_that_power_factor_microvolt_per_K": {"300 K": -140, "600 K": -159, "900 K": -180}, "gap_of_these_bands_eV": 4.98}, "structure": {"cell": {"a": 5.888, "c": 7.501}, "sites": [["K", "1a", 0, 0, 0], ["K", "2d", "1/3", "2/3", 0.3181], ["Er", "1b", 0, 0, 0.5], ["V", "2d", "1/3", "2/3", 0.759], ["O", "2d", "1/3", "2/3", 0.9782], ["O", "6i", 0.1743, 0.8257, 0.6769]], "relaxed_in": "r²SCAN", "starting_structure": "a calculated one from the Open Quantum Materials Database"}, "ground_state": {"method": "r²SCAN", "program": "our DFT code", "energy_above_hull_meV_per_atom": 0, "magnetic_order_without_4f_moments": "none"}, "notes_on_the_results": {"notes": ["The bands are r²SCAN's, corrected by a fit to HSE06's own levels at 54 k-points. Near the edges the fit misses a point that is left out of it by about 5 meV, on average.", "The bands have a gap of 4.98 eV, against a gap of 3.79 eV in r²SCAN. The 4f electrons of Er are held in the core. That leaves out their moments, which would scatter the carriers, and their levels, which may lie in the gap and trap them.", "Within 0.3 eV of their bottom, the conduction bands have minima at Γ (one valley, shared by 2 bands).", "These bands leave out spin–orbit coupling, which our DFT code can't give with the PAW files that we made to hold 4f in the core. It would change the coefficient wherever it splits or moves a band's edge, and may well split the electrons', which several bands share. In VASP's r²SCAN, the bands have a gap of 3.76 eV with it, and a gap of 3.79 eV without.", "The highest power factor is sought among the dopings of 10¹⁷ to 10²¹ per cm³ that give the coefficient the carriers' own sign, and leave the Fermi level within 0.5 eV of the gap. At 900 K it is still rising at one of those limits."]}, "run_times": {"this_property": ["Our DFT code, r²SCAN single point with band energies, 3 runs (14 atoms, 48 k-points): from 7 s (bands at 7 k-points) to 22 s (bands at 23 k-points) on 4 vCPUs (Intel Xeon), summing to 39 s.", "Our DFT code, r²SCAN single point with band energies (14 atoms, 48 k-points, bands at 109 k-points): 17 s on 16 vCPUs (Intel Xeon).", "Gaussian-process model of a hybrid's correction to the bands, 3 runs: 2 s each on 4 vCPUs (AMD EPYC), summing to 6 s.", "Our DFT code, HSE06 single point with band energies, 2 runs (14 atoms, 36 k-points, light settings): 1.9 min (bands at 20 k-points) and 5.1 min (bands at 27 k-points) on 16 vCPUs.", "BoltzTraP2, band interpolation and Boltzmann transport (14 atoms, 11 bands, 123 irreducible k-points): 6 s on 4 vCPUs (AMD EPYC).", "BoltzTraP2, band interpolation and search for valleys (14 atoms, 11 bands, 123 irreducible k-points): 3 s on 4 vCPUs (AMD EPYC).", "Together these used 2.0 vCPU-hours."]}}